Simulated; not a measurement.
{"formula": "Pr2Br5", "space_group": "P2_1/m", "property": "a calculation that gave no result", "of": {"calculation": "the phonons' Boltzmann equation", "settings": {"functional": "r2SCAN", "temperature": 300, "grain": 100}}, "method": {"name": "the phonons' Boltzmann equation, for the crystal as relaxed in r²SCAN+rVV10", "program": "our DFT code"}, "notes": ["The remaining notes are on the crystal's structure and ground state.", "Pr is calculated as trivalent, with its 4f electrons held in the core, so their moment and levels are left out. Its PAW file is pslibrary's, regenerated with an added f projector that was set by agreement with VASP.", "r²SCAN+rVV10 can choose the wrong magnetic order, or give one to a crystal that really has none."], "caution": "The crystal's structure or ground state is in some doubt; see the notes after the results.", "structure": {"cell": {"a": 7.809, "b": 4.186, "c": 13.334, "beta": 91.17}, "sites": [["Pr", "2e", 0.0754, 0.25, 0.3404], ["Pr", "2e", 0.576, 0.25, 0.8387], ["Br", "2e", 0.149, 0.25, 0.1187], ["Br", "2e", 0.1711, 0.25, 0.7291], ["Br", "2e", 0.4568, 0.25, 0.3236], ["Br", "2e", 0.6509, 0.25, 0.0695], ["Br", "2e", 0.8072, 0.25, 0.51]], "relaxed_in": "r²SCAN+rVV10", "starting_structure": "a calculated one from the Materials Project"}, "ground_state": {"method": "r²SCAN+rVV10", "program": "our DFT code", "energy_above_hull_meV_per_atom": 0, "magnetic_order_without_4f_moments": "antiferromagnetic", "kind_of_order_is_decided_in_this_method": false}, "notes_on_the_results": {"notes": ["The conductivity isn't settled, since in 1 of the first 2 pairs of displaced supercells the electrons settled with other magnetic moments than the crystal's at rest.", "The remaining notes are on the crystal's structure and ground state.", "The magnetic order is undecided, since the lowest states are too close to rank with confidence.", "The gap depends on the order: in r²SCAN+rVV10 and on the same k-points, another state, with a net moment of 1.0 μB per formula unit, has a gap that is 0.24 eV narrower.", "Where a spin is spread over several atoms, as here, the gap in r²SCAN+rVV10 was typically about half of HSE06's in our tests."]}, "run_times": {"this_calculation": ["Drawing of randomly displaced supercells: 3 s on 4 vCPUs (AMD EPYC).", "Our DFT code, r²SCAN+rVV10 single point, 4 runs (spin-polarised): from 47 s (84 atoms, 2 k-points) to 75 s (140 atoms, 1 k-point) on 16 vCPUs (AMD EPYC), summing to 3.9 min.", "Together these used 63 vCPU-minutes."]}}